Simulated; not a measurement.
{"formula": "C10H10N8", "space_group": "P2_1/c", "property": "electric field gradients and quadrupole couplings", "method": {"name": "r²SCAN+rVV10", "program": "dft", "known_error": "In our tests on 74 crystals, 83 quadrupole couplings of various elements lay typically 10% from the measured ones, and within 25% four times in five, though small ones can be far off."}, "notes": ["The gradients are for atoms at rest. Vzz is the tensor's principal value of largest size. A coupling is the size of eQVzz/h, for the isotope's tabulated quadrupole moment Q (Stone, IAEA, INDC(NDS)-0833, 2021). A site's number counts its element's sites in the structure's order.", "Our tests had no ²H, and no ¹⁴N in a molecule. Where water or a CH₃, NH₃ or NH₄ group turns, a measured coupling is an average, and can be far smaller."], "caution": "Some of these results are doubtful; see the notes after them.", "values": {"sites": {"C1": {"Vzz_1e21_V_per_m2": 2.28, "asymmetry": 0.8}, "C2": {"Vzz_1e21_V_per_m2": 2.47, "asymmetry": 0.56}, "C3": {"Vzz_1e21_V_per_m2": 3.13, "asymmetry": 0.53}, "C4": {"Vzz_1e21_V_per_m2": 3.18, "asymmetry": 0.64}, "C5": {"Vzz_1e21_V_per_m2": 3.09, "asymmetry": 0.67}, "H1": {"Vzz_1e21_V_per_m2": 3.36, "asymmetry": 0.14, "isotope": "2H", "quadrupole_coupling_size_MHz": 0.232, "highest_NQR_line_MHz": 0.182}, "H2": {"Vzz_1e21_V_per_m2": 3.33, "asymmetry": 0.13, "isotope": "2H", "quadrupole_coupling_size_MHz": 0.23, "highest_NQR_line_MHz": 0.18}, "H3": {"Vzz_1e21_V_per_m2": 2.76, "asymmetry": 0.05, "isotope": "2H", "quadrupole_coupling_size_MHz": 0.191, "highest_NQR_line_MHz": 0.146}, "H4": {"Vzz_1e21_V_per_m2": 2.72, "asymmetry": 0.08, "isotope": "2H", "quadrupole_coupling_size_MHz": 0.188, "highest_NQR_line_MHz": 0.145}, "H5": {"Vzz_1e21_V_per_m2": 2.64, "asymmetry": 0.08, "isotope": "2H", "quadrupole_coupling_size_MHz": 0.183, "highest_NQR_line_MHz": 0.141}, "N1": {"Vzz_1e21_V_per_m2": -6.47, "asymmetry": 0.39, "Vzz_axis": "at 81° to the line to its nearest atom, an H", "isotope": "14N", "quadrupole_coupling_size_MHz": 3.2, "highest_NQR_line_MHz": 2.71}, "N2": {"Vzz_1e21_V_per_m2": -7.28, "asymmetry": 0.88, "Vzz_axis": "at 45° to its shortest bond (to C)", "isotope": "14N", "quadrupole_coupling_size_MHz": 3.6, "highest_NQR_line_MHz": 3.49}, "N3": {"Vzz_1e21_V_per_m2": -9.62, "asymmetry": 0.37, "Vzz_axis": "at 57° to its shortest bond (to C)", "isotope": "14N", "quadrupole_coupling_size_MHz": 4.76, "highest_NQR_line_MHz": 4.0}, "N4": {"Vzz_1e21_V_per_m2": -10.3, "asymmetry": 0.46, "Vzz_axis": "at 59° to its shortest bond (to C)", "isotope": "14N", "quadrupole_coupling_size_MHz": 5.07, "highest_NQR_line_MHz": 4.38}}}, "structure": {"cell": {"a": 8.283, "b": 6.691, "c": 9.293, "beta": 95.36}, "sites": [["C", "4e", 0.0781, 0.2182, 0.4436], ["C", "4e", 0.1968, 0.1288, 0.9964], ["C", "4e", 0.2923, 0.1474, 0.1282], ["C", "4e", 0.305, 0.6802, 0.4668], ["C", "4e", 0.3886, 0.6677, 0.6031], ["H", "4e", 0.0344, 0.1506, 0.7444], ["H", "4e", 0.0823, 0.6432, 0.2284], ["H", "4e", 0.2926, 0.2142, 0.6891], ["H", "4e", 0.3153, 0.6883, 0.8996], ["H", "4e", 0.4594, 0.707, 0.149], ["N", "4e", 0.0057, 0.7499, 0.1846], ["N", "4e", 0.057, 0.0662, 0.5296], ["N", "4e", 0.2089, 0.5334, 0.4135], ["N", "4e", 0.3858, -0.0009, 0.1823]], "relaxed_in": "r²SCAN+rVV10", "starting_structure": "a measured one from the Crystallography Open Database"}, "ground_state": {"method": "r²SCAN+rVV10", "program": "dft", "energy_above_hull_meV_per_atom": 222, "magnetic_order": "none"}, "notes_on_the_results": {"notes": ["By Löwdin's projections, N2's p orbital along the axis of Vzz holds 1.52 electrons, and the two across it 1.16 each on average; N3's p orbital along the axis of Vzz holds 1.60 electrons, and the two across it 1.14 each on average; N4's p orbital along the axis of Vzz holds 1.62 electrons, and the two across it 1.12 each on average. These counts move charge from anions to cations, so they compare only between sites with like neighbours, and to about 0.03 electron. In our tests such counts followed large changes of a gradient, but not always those of about 10%.", "Where the asymmetry is near 1, Vzz's sign and axis say little.", "The remaining notes are on the crystal's structure and ground state.", "Its volume ends 7% smaller than in the measured structure from which it began. The calculation leaves out thermal and zero-point expansion.", "In our tests on crystals of molecules, so narrow a gap in r²SCAN+rVV10 was typically 25 to 40% narrower than HSE06's, which may itself be too narrow."]}, "run_times": {"this_property": ["r²SCAN+rVV10 single point with electric field gradients (56 atoms, 80 k-points): 20 s on 16 vCPUs (Intel Xeon).", "r²SCAN+rVV10 single point (56 atoms, 80 k-points): 34 s on 16 vCPUs (Intel Xeon).", "Together these used 14 vCPU-minutes."]}}